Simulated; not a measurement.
{"formula": "Ti2In", "space_group": "Cmcm", "property": "electric field gradients and quadrupole couplings", "method": {"name": "r²SCAN", "program": "dft", "known_error": "In our tests on 74 crystals, none a known magnet or with a U, 83 quadrupole couplings lay typically 10% from the measured ones, but small ones can be far off, and in four salts with nearly degenerate d orbitals Fe's Mössbauer splittings were mostly 1.6 to 3 times too large."}, "notes": ["The gradients are for atoms at rest. Vzz is the tensor's principal value of largest size. A coupling is the size of eQVzz/h, for the isotope's tabulated quadrupole moment Q (Stone, IAEA, INDC(NDS)-0833, 2021). A site's number counts its element's sites in the structure's order.", "Spin–orbit coupling is left out, which can move the gradients at and beside In. In our tests it moved some heavy elements' by next to nothing, and Bi's in Bi₂Se₃ by over half.", "The gradients are those of the magnetic state, whose order, uneven filling of the orbitals or slight distortion can give a site a gradient or an asymmetry that the structure's symmetry forbids. Where it makes a site's atoms differ, the largest is given. An NQR line leaves out the hyperfine field of that order, which would split it."], "caution": "Some of these results are doubtful; see the notes after them.", "structure": {"cell": {"a": 3.164, "b": 14.681, "c": 4.823}, "sites": [["Ti", "4c", 0, 0.0684, 0.25], ["Ti", "4c", 0, 0.7302, 0.25], ["In", "4c", 0, 0.3949, 0.25]], "relaxed_in": "r²SCAN", "starting_structure": "a calculated one from the Open Quantum Materials Database"}, "values": {"sites": {"Ti1": {"Vzz_1e21_V_per_m2": -0.99, "asymmetry": 0.12, "isotope": "49Ti", "quadrupole_coupling_size_MHz": 5.92, "highest_NQR_line_MHz": 1.27}, "Ti2": {"Vzz_1e21_V_per_m2": -2.45, "asymmetry": 0.93, "isotope": "49Ti", "quadrupole_coupling_size_MHz": 14.6, "highest_NQR_line_MHz": 2.84}, "In": {"Vzz_1e21_V_per_m2": 11.9, "asymmetry": 0.22, "Vzz_axis": "along a (towards a neighbouring In)", "isotope": "115In", "quadrupole_coupling_size_MHz": 222, "highest_NQR_line_MHz": 36.8}}}, "ground_state": {"method": "r²SCAN", "program": "dft", "energy_above_hull_meV_per_atom": 0, "magnetic_order": "antiferromagnetic"}, "notes_on_the_results": {"notes": ["By Löwdin's projections, In's p orbital along the axis of Vzz holds 0.77 electrons, and the two across it 0.99 each on average. These counts move charge from anions to cations, so they compare only between sites with like neighbours, and to about 0.03 electron. In our tests such counts followed large changes of a gradient, but not always those of about 10%.", "At Ti1 and Ti2, a coarser mesh of k-points may change the gradient by up to a quarter, or by 0.04 × 10²¹ V/m² where it is small.", "Where the asymmetry is near 1, Vzz's sign and axis say little.", "The remaining notes are on the crystal's structure and ground state.", "Only some starts reach its moments, and DFT often gives such a metal moments that the real one lacks, so this one's may not be real.", "In its magnetic order, a distortion strains the crystal by up to 0.5% and shifts atoms by up to 0.02 Å, which is averaged out in the structure that is given."]}, "run_times": {"this_property": ["r²SCAN single point with electric field gradients, 2 runs (12 atoms, spin-polarised): 42 s (392 k-points) and 65 s (840 k-points) on 16 vCPUs (AMD EPYC).", "r²SCAN single point (12 atoms, 392 k-points, spin-polarised): 40 s on 16 vCPUs (AMD EPYC).", "Together these used 39 vCPU-minutes."]}}